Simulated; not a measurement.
{"formula": "GaS", "space_group": "P6_3/mmc", "property": "point defect", "of": {"defect": "Cl on S's site"}, "method": {"name": "HSE06 supercell at one k-point, with the atoms held where r²SCAN+rVV10 left them after a search in PBEsol, and corrected for its size", "program": "VASP 6.6.1, with our DFT code for the band gap and the permittivities, and pydefect 0.10.1 for the correction", "known_error": "Twenty donors' levels were 0.13 eV from measured ones on average, but the eight deeper than 0.1 eV were 0.3 off and the worst 1.2."}, "notes": ["Charges from +1 to −1 were calculated, in a supercell of 56 atoms whose images lie 9.5 Å apart. There, at one mean-value k-point, away from Γ, VASP relaxed nine defect structures with PBEsol, and then, with r²SCAN+rVV10, the best at each charge that the defect held. A relaxation stops, often at its first step in the second functional, once it is predicted to gain under 4 meV more in the first or 8 meV in the second, and that gain is counted. One that runs out of steps may have up to 50 meV left. The size correction (after Kumagai and Oba) uses a static permittivity of 5.3 to 9.4 by axis.", "Only the nearest neighbours are listed, so longer bonds may be left out.", "The remaining notes are on the crystal's structure and ground state.", "The gap in r²SCAN+rVV10 is typically 20 to 30% too narrow, by our tests."], "caution": "Some of these results are doubtful; see the notes after them.", "structure": {"cell": {"a": 3.579, "c": 15.566}, "sites": [["Ga", "4f", "1/3", "2/3", 0.1717], ["S", "4f", "1/3", "2/3", 0.6029]], "relaxed_in": "r²SCAN+rVV10", "starting_structure": "a measured one from the Crystallography Open Database"}, "values": {"host_band_gap_eV": 2.33, "stable_charges": [1, 0, -1], "transition_levels": [{"charges": "+1/0", "above_valence_band_eV": 1.69, "below_conduction_band_eV": 0.64}, {"charges": "0/-1", "above_valence_band_eV": 1.86, "below_conduction_band_eV": 0.47}]}, "ground_state": {"method": "r²SCAN+rVV10", "program": "our DFT code", "energy_above_hull_meV_per_atom": 0, "magnetic_order": "none"}, "notes_on_the_results": {"notes": ["VASP then ran HSE06 on three of the defect's structures and on the perfect cell, with the atoms held. Those are the states that were stable in r²SCAN or might become so, and the hybrid hasn't tested any other charge. The valence-band top is the perfect cell's highest level, moved by r²SCAN's step from its k-point to the true top, and the gap of 2.3 eV is HSE06's by our DFT code.", "As the Fermi level rises through the gap, the defect's charge goes from +1 to 0, then −1. (+1/0) lies 1.69 eV above the valence-band top and 0.64 eV below the conduction-band bottom. (0/−1) lies 1.86 eV above the valence-band top and 0.47 eV below the conduction-band bottom.", "Counting from the valence-band top, the study from r²SCAN+rVV10's energies, in the same gap, has (+1/0) at 1.63 eV; (0/−1) at 1.76 eV.", "At a charge of +1, it has 3 Ga at 2.47 Å, where S had 3 Ga at 2.33 Å. At a charge of 0, with one unpaired electron and 34% of the atoms' spin on one Ga, it has 2 Ga at 2.38 to 2.41 Å, where S had 3 Ga at 2.33 Å (of which 1 Ga is now 3.10 Å away). At a charge of −1, it has 1 Ga at 2.27 Å, where S had 3 Ga at 2.33 Å (of which 2 Ga are now 2.90 to 2.96 Å away), and lies 0.9 Å off the site.", "The charge 0 is stable by only 0.09 eV, which is within this method's error, so it may not be stable at all."]}, "run_times": {"this_property": ["Our DFT code, r²SCAN single point, 2 runs (8 atoms): 5 s (98 k-points) and 7 s (363 k-points) on 4 vCPUs (AMD EPYC).", "Our DFT code, r²SCAN single point with band energies, 3 runs (8 atoms): from 6 s (98 k-points, bands at 8 k-points) to 8 s (98 k-points, bands at 53 k-points) on 4 vCPUs (AMD EPYC), summing to 21 s.", "Our DFT code, HSE06 single point with band energies (8 atoms, 98 k-points, bands at 2 k-points): 27 s on 16 vCPUs (AMD EPYC).", "Our DFT code, r²SCAN DFPT Γ-point phonons, permittivity and Born charges with their ground state (8 atoms, 128 k-points, further k-points of its own for the field's response): 23 s on 16 vCPUs (AMD EPYC).", "pydefect, finite-size charge corrections, 10 runs: 2 to 3 s each on 4 vCPUs (AMD EPYC), summing to 22 s.", "Its runs, timed or not, include those on the perfect crystal, and the semilocal search for the defect's structures."]}}